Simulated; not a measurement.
{"formula": "Ba2UTiS6", "space_group": "C2/m", "property": "orbital make-up of the electronic states", "method": {"name": "r²SCAN+rVV10, with Löwdin's projections of the states", "program": "our DFT code", "known_error": "In our tests on 61 crystals, our DFT code and VASP agreed within 0.05 eV on a centre and 1 point on a share nine times in ten, but another choice of orbitals often changes a share by 10 to 60% of itself, and typically moves a centre by 0.1 eV, or by 0.3 for an early metal's d and 0.7 for a metal's p."}, "notes": ["Our DFT code projects the states on free atoms' orbitals, made orthogonal by Löwdin's method, and our own script averages over energy, so counts and shares are approximate.", "A shell's centre is the mean energy of the middle 80% of its filled states, over all its element's atoms, and its marks are the means around their 10% and 90% points. Its count includes its share of the bonds, so a formally empty shell has one too.", "Energies are from the Fermi level, and states are counted down to −12 eV, or −17 for Ba 5p, U 6d, Ti 3d and S 3p. A shell may have gaps between its marks, so its centre is a mean and needn't be a level. Weight in a distant band can pull a mark far out, and the centre too.", "In reality the 5f states of U are much changed by spin–orbit coupling and by correlation, which are left out, so their figures are only a rough guide.", "Densities of states are of both spins, and are converged to about 5%, except beside narrow peaks and in dips. Those at the Fermi level are averaged over about 0.1 eV, so beside a steep edge they take in its tail.", "The rest of the states lies in shells that aren't named, such as most elements' outer s, or in no orbital, as between the atoms. Most metals' empty p shells aren't projected on, so their neighbours' counts and shares take in part of that weight.", "The empty d shell of Ba is projected on for the shares, and not for the counts.", "The d shells of Ba and U are wide enough to take in part of the neighbours' states, so their weight in the filled states and at the Fermi level can be too high.", "These states are calculated without spin–orbit coupling, which would split Ba 5p.", "The remaining notes are on the crystal's structure and ground state.", "A partly filled 5f shell has several states in r²SCAN, and a calculation can end in one that is up to 0.1 eV per atom above the lowest, with another gap and another ranking of the magnetic orders.", "The ground state's moments on uranium are the spins alone, without the orbital moments that spin–orbit coupling brings. The real moments on uranium, and their order, may be quite different, or they may vanish.", "r²SCAN puts the filled 5f levels of uranium too high and the empty ones too low, which can close a gap, and then makes its magnetic order unreliable.", "Without a U, r²SCAN+rVV10 can turn an insulating sulfide or selenide with moments into a metal, as r²SCAN did GaV₄S₈ in our tests, though most such metals had no gap in HSE06 either.", "r²SCAN+rVV10 can give a metal moments that are too large, or that the real one lacks, and can choose the wrong order."], "structure": {"cell": {"a": 12.164, "b": 7.008, "c": 7.139, "beta": 125.65}, "sites": [["Ba", "4i", 0.2484, 0, 0.7441], ["U", "2a", 0, 0, 0], ["Ti", "2d", 0, 0.5, 0.5], ["S", "4i", 0.2587, 0, 0.1952], ["S", "8j", 0.0338, 0.257, 0.2925]], "relaxed_in": "r²SCAN+rVV10", "starting_structure": "a calculated one from the Alexandria database"}, "values": {"filled_shells": {"Ba 5p": {"electrons_per_atom": 6.0, "centre_eV": -13.43, "lower_mark_eV": -14.0, "upper_mark_eV": -12.5}, "U 6d": {"electrons_per_atom": 2.8, "centre_eV": null, "lower_mark_eV": null, "upper_mark_eV": -2.7}, "U 5f": {"electrons_per_atom": 2.9, "centre_eV": -1.72, "lower_mark_eV": -3.4, "upper_mark_eV": -0.5}, "Ti 3d": {"electrons_per_atom": 2.7, "centre_eV": -3.32, "lower_mark_eV": null, "upper_mark_eV": -0.2}, "S 3p": {"electrons_per_atom": 4.8, "centre_eV": -3.23, "lower_mark_eV": -4.8, "upper_mark_eV": -1.8}}, "states_at_the_fermi_level_per_eV_per_atom": 0.35, "mean_states_per_eV_per_atom_in_ranges_from_the_fermi_level": {"−1.5 to 0 eV": 0.21, "−0.3 to 0 eV": 0.32, "0 to 0.3 eV": 0.45, "0 to 1.5 eV": 0.91}, "shares_at_the_fermi_level_percent": {"Ti 3d": 47, "U 5f": 35, "S 3p": 6, "U 6d": 6, "Ba 5d": 2, "the rest": 4}, "states_at_the_fermi_level_per_eV_per_atom_of_its_element": {"Ba 5d": 0.039, "U 6d": 0.2, "U 5f": 1.23, "Ti 3d": 1.65, "S 3p": 0.037}}, "ground_state": {"method": "r²SCAN+rVV10", "program": "our DFT code", "energy_above_hull_meV_per_atom": 30, "magnetic_order": "ferromagnetic"}, "notes_on_the_results": {"notes": ["Part of U 6d lies far down, among the s bands, which pull its lower mark down to −13.3 eV, and can pull its centre too, which comes out at −5.68 eV, so neither is given as a value.", "Part of Ti 3d lies far down, among the s bands, which pull its lower mark down to −7.6 eV, so that isn't given as a value.", "Within 1.5 eV of the Fermi level the density of states, per eV and atom and averaged over about 0.1 eV, is highest (1.65) at +1.25 eV. It stays above half of that from +0.53 to +1.43 eV. Unaveraged, it is under 0.002, as in a gap or a very light band, from about −0.83 to −0.38 eV."]}, "run_times": {"this_property": ["Our DFT code, r²SCAN+rVV10 single point with density of states, 2 runs (10 atoms, 6×6×6 k-mesh, 12×12×12 k-mesh for the density of states, spin-polarised): 3.1 to 3.6 min each on 16 vCPUs (Intel Xeon).", "Of these, the runs added for the analysis of the shells (methods run: r²SCAN+rVV10) used 50 vCPU-minutes.", "Of these, the runs added for the analysis of the Fermi level (methods run: r²SCAN+rVV10) used 58 vCPU-minutes.", "A calculation may also rest on runs that weren't added for it."]}}